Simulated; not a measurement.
{"formula": "CaPdUO6", "space_group": "P-31c", "property": "electric field gradients and quadrupole couplings", "method": {"name": "r²SCAN", "program": "dft", "known_error": "In our tests on 74 crystals, 83 quadrupole couplings of various elements lay typically 10% from the measured ones, and within 25% four times in five, though small ones can be far off."}, "notes": ["The gradients are for atoms at rest. Vzz is the tensor's principal value of largest size. A coupling is the size of eQVzz/h, for the isotope's tabulated quadrupole moment Q (Stone, IAEA, INDC(NDS)-0833, 2021). The gradients are calculated with harder PAW data than usual, which can change the gradients at elements other than U by about a tenth.", "Spin–orbit coupling is left out, which can move the gradients at and beside U. In our tests it moved some heavy elements' by next to nothing, and Bi's in Bi₂Se₃ by over half.", "The remaining notes are on the crystal's structure and ground state.", "Where empty 5f levels set the gap, that in r²SCAN can be far narrower than a hybrid functional's, and we haven't tested it against measurement.", "With spin–orbit coupling a gap in r²SCAN is usually too narrow, so it needn't be nearer the real one than the gap without."], "values": {"sites": {"Ca": {"Vzz_1e21_V_per_m2": -1.03, "asymmetry": 0.0, "isotope": "43Ca", "quadrupole_coupling_size_MHz": 1.02, "highest_NQR_line_MHz": 0.219}, "Pd": {"Vzz_1e21_V_per_m2": null}, "U": {"Vzz_1e21_V_per_m2": 39.5, "asymmetry": 0.0, "Vzz_axis": "along c"}, "O": {"Vzz_1e21_V_per_m2": 11.4, "asymmetry": 0.3, "isotope": "17O", "quadrupole_coupling_size_MHz": 7.06, "highest_NQR_line_MHz": 2.08}}}, "structure": {"cell": {"a": 5.335, "c": 10.105}, "sites": [["Ca", "2b", 0, 0, 0], ["Pd", "2c", "1/3", "2/3", 0.25], ["U", "2d", "2/3", "1/3", 0.25], ["O", "12i", 0.0109, 0.361, 0.1406]], "relaxed_in": "r²SCAN", "starting_structure": "a calculated one from the Alexandria database"}, "ground_state": {"method": "r²SCAN", "program": "dft", "energy_above_hull_meV_per_atom": 79, "magnetic_order": "none"}, "notes_on_the_results": {"notes": ["In 10²¹ V/m², Vzz comes out as −4.12 (asymmetry 0.00) at Pd. That isn't given as a value, since it's what is left of large parts that cancel, on which our codes have disagreed."]}, "run_times": {"this_property": ["r²SCAN single point with electric field gradients (18 atoms, 196 k-points, 800 eV cutoff): 82 s on 4 vCPUs (Intel Xeon)."]}}